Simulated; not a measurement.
{"material": "amorphous SiO₂/largely crystalline HfO₂ with an oxide layer of 75% Mo and 25% Ba", "family": "dipole layers between amorphous silica and largely crystalline hafnia", "design": {"dopant": "Mo", "codopant": "Ba", "share": 25}, "added_cations_1e14_per_cm2": {"Ba": 1.81, "Mo": 5.44}, "method": "Learned potentials made this structure. NEP89 quenched the two films, and PET-MAD relaxed them, and then, with every mass set to 25 u, melted the middle of the stack at 5000 K, held it at 3200 K for 4.5 ps, cooled it to 1400 K in 9 ps and then to 100 K, and relaxed it. r²SCAN at 500 eV (PAW, Γ point, dipole correction) then relaxed it for up to 12 steps, towards 0.12 eV/Å. Atoms tagged 0 stayed where the potentials put them, and those tagged 2 moved as one body. The undoped stacks' and crystalline oxides' values were calculated beforehand in the DFT code, with the same PAW files. A threshold shift is the vacuum step of a blank, which is the same stack with a layer of HfO₂, less this stack's.", "check_against_measurements": "This method missed its check: for six elements, differences between mean shifts were 0.32 V off, where 0.25 was allowed and predicting no change gives 0.44. That supports a large change's direction, and not its size. The other quantities are unchecked. No measured shift was compared for Ba. No measured shift was compared for Mo.", "limits": "There is no silicon channel, gate metal or fixed charge, and the layer was put at the interface by hand. The potentials have no explicit long-range electrostatics. PET-MAD's energies favour large dipoles more than r²SCAN's do, so it probably exaggerates differences between layers. The slab's free faces can set its gap. The melt's height is fixed by an assumed volume for each oxide, which the added thickness mostly repeats.", "note": "This is one small glass. Its step scatters from glass to glass by 0.6 to 1.2 V, depending on the layer, so only the mean of many is a prediction. A state's shares are as the DFT code divides it among the atoms, and another division would give other shares.", "zero_of_the_shifts": "The blank only adds HfO₂ to HfO₂, which should shift nothing, yet its vacuum step lies 0.26 ± 0.05 V from that of the stack with no layer, for an unknown cause. So the zero of these shifts is unsure by about that much, and those from the blank were mostly more negative than the measured ones.", "threshold_shift_of_all_cells_V": {"mean": -0.727, "standard_error": 0.089, "cells": 125, "mean_from_the_stack_with_no_layer": -0.458}, "r2SCAN": {"vacuum_step_hafnia_less_silica_eV": -0.259, "slab_gap_eV": 1.909, "highest_filled_state_shares": {"O": 0.93, "Si": 0.0, "Hf": 0.07, "Ba": 0.0, "Mo": 0.0}, "lowest_empty_state_shares": {"O": 0.37, "Si": 0.0, "Hf": 0.04, "Ba": 0.01, "Mo": 0.58}, "threshold_shift_V": -1.664, "largest_force_left_eV_per_angstrom": 0.089, "dopants": {"Ba": {"effective_coordination_number": 6.67, "oxygen_bond_angstrom": 2.761, "share_of_its_oxygens_on_Si": 0.5, "share_of_its_oxygens_on_Hf": 0.25}, "Mo": {"effective_coordination_number": 4.12, "oxygen_bond_angstrom": 1.79, "share_of_its_oxygens_on_Si": 0.15, "share_of_its_oxygens_on_Hf": 0.54}}, "Si_O_Si_bridges": 46, "oxygens_on_one_Si": 5, "O_O_bonds": 0}, "structure_from_the_learned_potentials": {"cell_angstrom": [10.5, 10.5, 30.0], "elements": "O O O O O Si O Si O O O O Si O Si O Si O Si O O O O Si O Si Si Si O Si O O O Si O Si Si O Si Si O O Si O O Si O Si O O O O O O O Si Si O O O O Si O O O O O O Si O O Si O O O O Hf O Hf Hf Hf Hf O O O O O O O Hf O O O O O O Hf O Hf Hf O O O O O O Hf O O O O Hf O Hf O O O Hf O Hf O O O O Hf O O O O O Hf Hf Hf O O Hf Hf O O Hf O Hf Hf Hf Ba O O O O O O Mo O O Mo O Mo Mo Mo O O O O Ba O O O Mo O O O O", "tags": "1110100010101001100111111110100100011111110100100011001110100000010000101121112222212122212111212212111121221121212122222211221222121111121121121111111111111111111111111111", "positions_angstrom": [[3.989, 1.959, 9.99], [2.56, 7.682, 9.67], [5.778, 5.604, 11.318], [7.817, 4.798, 7.791], [0.204, 3.982, 11.907], [1.522, 1.25, 6.041], [5.402, 3.393, 7.534], [4.64, 0.647, 6.172], [6.088, 9.818, 12.932], [2.52, 8.545, 5.221], [4.06, 4.702, 9.569], [1.077, 5.396, 6.521], [4.391, 0.571, 9.238], [9.558, 6.74, 7.753], [8.636, 4.002, 6.635], [9.559, 0.887, 9.106], [2.98, 7.671, 11.225], [3.071, 0.876, 5.927], [10.462, 2.067, 8.394], [4.318, 8.456, 11.602], [1.803, 8.372, 12.092], [7.629, 6.639, 9.729], [3.788, 0.498, 12.225], [9.807, 5.21, 11.284], [7.905, 0.537, 16.136], [0.158, 8.219, 11.896], [4.964, 9.936, 11.774], [1.106, 8.886, 5.938], [8.338, 5.346, 11.937], [4.436, 5.568, 5.539], [0.708, 10.421, 5.478], [0.735, 2.811, 9.631], [4.964, 9.688, 5.538], [10.241, 6.297, 6.333], [1.336, 2.779, 5.435], [6.669, 8.387, 13.529], [4.308, 5.024, 11.123], [8.124, 0.257, 11.289], [3.9, 2.122, 11.639], [9.591, 0.215, 10.594], [3.192, 6.114, 11.666], [9.68, 5.053, 9.69], [2.011, 4.146, 6.067], [10.486, 1.207, 11.556], [1.316, 8.785, 7.565], [4.153, 4.334, 8.019], [2.203, 2.304, 11.963], [5.995, 3.208, 6.01], [0.04, 7.7, 5.555], [4.352, 5.691, 7.16], [0.068, 6.616, 11.611], [6.459, 5.972, 16.561], [7.597, 3.036, 5.904], [9.241, 5.176, 5.666], [3.016, 10.193, 9.159], [0.801, 2.582, 11.222], [7.207, 6.319, 11.283], [9.753, 3.099, 7.376], [7.175, 7.648, 12.167], [5.626, 4.54, 5.145], [3.855, 8.33, 7.459], [4.02, 8.399, 5.83], [4.667, 7.1, 5.094], [5.421, 1.825, 5.406], [1.115, 1.322, 7.586], [5.435, 10.33, 10.257], [2.792, 3.655, 7.421], [5.012, 0.698, 7.756], [2.661, 8.774, 8.482], [3.067, 4.83, 5.025], [4.046, 3.755, 12.06], [8.626, 5.834, 8.721], [3.456, 9.919, 18.627], [0.071, 3.184, 19.59], [2.203, 2.066, 24.973], [6.877, 0.679, 18.812], [4.042, 6.871, 20.386], [5.122, 8.466, 20.309], [7.453, 8.463, 24.546], [2.201, 5.877, 23.451], [0.452, 8.464, 24.549], [0.453, 3.213, 24.548], [7.453, 6.99, 23.158], [7.721, 3.19, 15.967], [0.452, 9.715, 22.964], [0.574, 5.6, 18.936], [0.453, 1.742, 23.159], [5.704, 7.318, 24.972], [0.453, 4.465, 22.966], [7.312, 4.838, 20.778], [9.2, 9.757, 24.92], [9.084, 7.813, 16.914], [9.796, 2.014, 17.354], [9.76, 7.888, 20.25], [9.202, 2.066, 24.972], [3.73, 4.637, 19.591], [3.953, 8.463, 24.55], [7.452, 1.741, 23.158], [5.093, 7.327, 16.242], [5.702, 5.877, 23.45], [10.049, 6.377, 14.696], [5.802, 0.458, 21.387], [6.025, 3.175, 21.22], [9.248, 5.321, 21.281], [2.202, 7.317, 24.975], [2.257, 5.908, 21.349], [5.702, 0.628, 23.448], [9.202, 7.316, 24.974], [5.625, 5.86, 21.296], [2.664, 8.382, 20.726], [3.95, 4.463, 22.967], [0.701, 4.792, 20.834], [7.452, 9.714, 22.963], [0.256, 3.841, 17.703], [3.95, 9.713, 22.965], [9.081, 1.262, 21.29], [2.2, 9.758, 24.923], [2.202, 0.628, 23.449], [0.453, 6.991, 23.159], [9.202, 0.628, 23.447], [5.702, 2.067, 24.973], [5.702, 4.509, 24.925], [5.175, 1.004, 16.462], [7.636, 5.995, 19.105], [7.452, 3.213, 24.549], [3.953, 1.741, 23.16], [5.191, 3.793, 17.509], [3.952, 6.99, 23.162], [7.45, 4.464, 22.965], [2.199, 4.508, 24.925], [7.186, 1.627, 20.551], [9.203, 5.877, 23.45], [4.034, 10.101, 20.686], [0.666, 8.722, 15.595], [6.108, 8.898, 17.033], [9.426, 6.811, 18.64], [3.955, 3.215, 21.033], [9.202, 4.506, 24.922], [1.908, 3.139, 21.261], [0.822, 9.038, 20.47], [5.703, 9.759, 24.922], [7.319, 4.482, 17.48], [0.527, 1.615, 20.776], [3.952, 3.212, 24.55], [1.703, 0.012, 13.975], [3.307, 8.543, 16.191], [5.633, 1.977, 12.037], [1.134, 8.407, 18.377], [3.692, 5.67, 16.014], [9.25, 5.048, 17.311], [2.078, 0.352, 21.394], [7.434, 1.889, 11.953], [10.073, 8.746, 13.259], [2.272, 3.897, 17.333], [9.629, 7.984, 15.176], [0.413, 0.179, 19.491], [2.302, 9.431, 17.396], [6.493, 0.163, 17.109], [3.801, 4.815, 17.674], [5.472, 7.643, 14.312], [3.984, 1.606, 20.05], [7.94, 2.968, 10.748], [8.147, 2.383, 13.437], [1.78, 5.044, 14.125], [1.784, 0.402, 16.64], [4.185, 6.628, 18.27], [7.574, 3.394, 19.323], [9.266, 2.192, 15.655], [9.952, 0.969, 14.627], [10.19, 9.197, 10.659], [0.061, 3.508, 15.485], [7.895, 8.547, 14.568]]}, "structure_after_r2SCAN": {"cell_angstrom": [10.5, 10.5, 30.0], "elements": "O O O O O Si O Si O O O O Si O Si O Si O Si O O O O Si O Si Si Si O Si O O O Si O Si Si O Si Si O O Si O O Si O Si O O O O O O O Si Si O O O O Si O O O O O O Si O O Si O O O O Hf O Hf Hf Hf Hf O O O O O O O Hf O O O O O O Hf O Hf Hf O O O O O O Hf O O O O Hf O Hf O O O Hf O Hf O O O O Hf O O O O O Hf Hf Hf O O Hf Hf O O Hf O Hf Hf Hf Ba O O O O O O Mo O O Mo O Mo Mo Mo O O O O Ba O O O Mo O O O O", "tags": "1110100010101001100111111110100100011111110100100011001110100000010000101121112222212122212111212212111121221121212122222211221222121111121121121111111111111111111111111111", "positions_angstrom": [[3.924, 1.997, 9.948], [2.53, 7.68, 9.654], [5.74, 5.628, 11.3], [7.817, 4.798, 7.791], [0.13, 3.974, 11.886], [1.522, 1.25, 6.041], [5.402, 3.393, 7.534], [4.64, 0.647, 6.172], [6.056, 9.876, 12.87], [2.52, 8.545, 5.221], [4.035, 4.731, 9.556], [1.077, 5.396, 6.521], [4.355, 0.606, 9.224], [9.558, 6.74, 7.753], [8.636, 4.002, 6.635], [9.547, 0.891, 9.075], [2.933, 7.702, 11.216], [3.071, 0.876, 5.927], [10.462, 2.067, 8.394], [4.266, 8.512, 11.541], [1.742, 8.403, 12.054], [7.614, 6.643, 9.701], [3.724, 0.539, 12.177], [9.76, 5.224, 11.28], [7.63, 0.626, 15.858], [0.101, 8.232, 11.873], [4.906, 9.984, 11.746], [1.106, 8.886, 5.938], [8.283, 5.35, 11.91], [4.436, 5.568, 5.539], [0.708, 10.421, 5.478], [0.729, 2.825, 9.616], [4.964, 9.688, 5.538], [10.241, 6.297, 6.333], [1.336, 2.779, 5.435], [6.591, 8.419, 13.44], [4.265, 5.062, 11.112], [8.073, 0.315, 11.213], [3.842, 2.16, 11.605], [9.551, 0.218, 10.563], [3.158, 6.152, 11.655], [9.67, 5.053, 9.686], [2.011, 4.146, 6.067], [10.454, 1.212, 11.513], [1.316, 8.785, 7.565], [4.153, 4.334, 8.019], [2.15, 2.34, 11.952], [5.995, 3.208, 6.01], [0.04, 7.7, 5.555], [4.352, 5.691, 7.16], [0.021, 6.626, 11.6], [6.249, 6.059, 16.311], [7.597, 3.036, 5.904], [9.241, 5.176, 5.666], [3.0, 10.201, 9.143], [0.755, 2.597, 11.206], [7.168, 6.34, 11.252], [9.753, 3.099, 7.376], [7.141, 7.697, 12.084], [5.626, 4.54, 5.145], [3.855, 8.33, 7.459], [4.02, 8.399, 5.83], [4.667, 7.1, 5.094], [5.421, 1.825, 5.406], [1.115, 1.322, 7.586], [5.411, 10.392, 10.241], [2.792, 3.655, 7.421], [5.012, 0.698, 7.756], [2.661, 8.774, 8.482], [3.067, 4.83, 5.025], [3.98, 3.789, 12.028], [8.626, 5.834, 8.721], [3.392, 9.993, 18.349], [-0.121, 3.264, 19.312], [1.975, 2.18, 24.688], [6.576, 0.8, 18.514], [3.824, 6.982, 20.124], [4.936, 8.545, 20.075], [7.225, 8.577, 24.262], [1.973, 5.991, 23.166], [0.224, 8.578, 24.264], [0.225, 3.327, 24.264], [7.225, 7.104, 22.874], [7.449, 3.248, 15.695], [0.224, 9.829, 22.679], [0.352, 5.681, 18.669], [0.225, 1.856, 22.874], [5.476, 7.432, 24.688], [0.225, 4.579, 22.681], [7.044, 4.894, 20.526], [8.972, 9.871, 24.635], [8.922, 7.83, 16.866], [9.528, 2.094, 17.137], [9.546, 8.015, 20.033], [8.974, 2.18, 24.687], [3.479, 4.702, 19.31], [3.725, 8.577, 24.265], [7.224, 1.854, 22.873], [4.876, 7.406, 16.043], [5.474, 5.991, 23.166], [10.122, 6.498, 14.734], [5.587, 0.551, 21.106], [5.787, 3.244, 20.966], [9.017, 5.447, 20.904], [1.974, 7.43, 24.69], [2.023, 6.011, 21.06], [5.474, 0.742, 23.163], [8.974, 7.43, 24.689], [5.372, 5.927, 21.024], [2.475, 8.492, 20.503], [3.722, 4.577, 22.682], [0.499, 4.864, 20.564], [7.224, 9.828, 22.678], [0.002, 3.94, 17.435], [3.722, 9.827, 22.68], [8.846, 1.367, 21.008], [1.972, 9.872, 24.638], [1.974, 0.742, 23.164], [0.225, 7.105, 22.875], [8.974, 0.742, 23.162], [5.474, 2.181, 24.688], [5.474, 4.623, 24.64], [4.889, 1.074, 16.131], [7.251, 6.051, 18.864], [7.224, 3.326, 24.264], [3.725, 1.855, 22.875], [4.929, 3.846, 17.237], [3.724, 7.104, 22.878], [7.222, 4.578, 22.681], [1.971, 4.622, 24.641], [6.957, 1.707, 20.266], [8.975, 5.991, 23.165], [3.832, 10.189, 20.422], [0.408, 9.005, 15.608], [5.872, 8.993, 16.8], [9.102, 6.788, 18.583], [3.726, 3.283, 20.794], [8.974, 4.62, 24.637], [1.691, 3.225, 21.005], [0.626, 9.141, 20.218], [5.475, 9.872, 24.637], [7.034, 4.529, 17.217], [0.289, 1.7, 20.497], [3.724, 3.326, 24.265], [1.553, 0.095, 13.897], [3.084, 8.674, 15.891], [5.552, 2.023, 12.011], [1.072, 8.546, 18.201], [3.531, 5.771, 15.772], [8.952, 5.092, 17.142], [1.849, 0.445, 21.105], [7.34, 1.966, 11.779], [9.993, 8.77, 13.213], [2.019, 4.03, 16.982], [9.514, 8.059, 15.166], [0.155, 0.264, 19.232], [2.159, 9.565, 17.169], [6.208, 0.264, 16.826], [3.555, 4.891, 17.436], [5.333, 7.694, 14.122], [3.746, 1.696, 19.788], [7.742, 3.004, 10.501], [8.117, 2.576, 13.175], [1.721, 4.993, 14.086], [1.674, 0.59, 16.486], [3.938, 6.72, 18.024], [7.329, 3.452, 19.064], [9.012, 2.252, 15.44], [9.725, 1.024, 14.433], [10.132, 9.198, 10.62], [-0.203, 3.585, 15.273], [7.79, 8.552, 14.502]]}, "run_times": ["melt and quench of 2 cells with the learned potential PET-MAD, 64 runs (172 atoms): 2,215 to 5,011 s each on 4 vCPUs (AMD EPYC, Intel Xeon).", "r²SCAN relaxation, 128 runs (172 atoms): 112 to 2,247 s each on 16 vCPUs (AMD EPYC, Intel Xeon).", "HSE06 single point, 4 runs (172 atoms): 556 to 752 s each on 16 vCPUs (AMD EPYC, Intel Xeon)."]}